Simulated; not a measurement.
{"formula": "Sr2TaN3", "space_group": "C2/c", "property": "point defect", "of": {"defect": "La on Sr's site", "site": ["Sr", "8f", 0.2309, 0.116, 0.4234]}, "method": {"name": "HSE06 supercell at one k-point, with the atoms held where r²SCAN left them after a search in PBEsol, and corrected for its size", "program": "VASP 6.6.1, with our DFT code for the band gap and the permittivities, and pydefect 0.10.1 for the correction", "known_error": "Twenty donors' levels were 0.13 eV from measured ones on average, but the eight deeper than 0.1 eV were 0.3 off and the worst 1.2."}, "notes": ["Charges from +1 to −1 were calculated, in a supercell of 72 atoms whose images lie 10.6 Å apart. There, at one mean-value k-point, away from Γ, VASP relaxed twelve defect structures with PBEsol, and then, with r²SCAN, the best at each charge that the defect held. A relaxation stops, often at its first step in the second functional, once it is predicted to gain under 4 meV more in the first or 8 meV in the second, and that gain is counted. One that runs out of steps may have up to 50 meV left. The size correction (after Kumagai and Oba) uses a static permittivity of 12.4 to 15.8 by axis. Of two sites it is on the one that is lowest at a charge of +1, by 0.19 eV in PBEsol. Its other charges were started only there, and on another site its levels may differ.", "Where La has a partly filled d or f shell, its levels are less sure, since its structures and spins come from semilocal functionals, and a hybrid too can misplace such a shell.", "This La has its usual valence at a charge of +1, so at −1 the last electrons may be trapped on the host's atoms beside it. Only the nearest neighbours are listed, so longer bonds may be left out.", "The remaining notes are on the crystal's structure and ground state.", "The gap in r²SCAN is typically 20 to 30% too narrow, by our tests."], "caution": "Some of these results are doubtful; see the notes after them.", "values": {"host_band_gap_eV": 3.51, "stable_charges": null, "transition_levels": [{"charges": "+1/-1", "above_valence_band_eV": null, "below_conduction_band_eV": null}]}, "structure": {"cell": {"a": 6.014, "b": 11.276, "c": 12.593, "beta": 92.23}, "sites": [["Sr", "8f", 0.2309, 0.116, 0.4234], ["Sr", "8f", 0.2445, 0.2013, 0.8594], ["Ta", "8f", 0.2347, 0.4982, 0.3364], ["N", "4e", 0, 0.5822, 0.25], ["N", "4e", 0, 0.9999, 0.25], ["N", "8f", 0.1714, 0.3373, 0.3745], ["N", "8f", 0.2117, 0.0934, 0.0411]], "relaxed_in": "r²SCAN", "starting_structure": "a measured one from the Crystallography Open Database"}, "ground_state": {"method": "r²SCAN", "program": "our DFT code", "energy_above_hull_meV_per_atom": 0, "magnetic_order": "none"}, "notes_on_the_results": {"notes": ["VASP then ran HSE06 on two of the defect's structures and on the perfect cell, with the atoms held. Those are the states that were stable in r²SCAN or might become so, with any other spin that lay lowest in PBEsol but that neither of the two could hold, and the hybrid hasn't tested any other charge. The valence-band top is the perfect cell's highest level, moved by r²SCAN's step from its k-point to the true top, and the gap of 3.5 eV is HSE06's by our DFT code. These values leave out spin–orbit coupling, which hardly changes the ground state's gap.", "The study in r²SCAN has these doubts. At a charge of −1, but for the move of the conduction-band bottom to HSE06's, electrons are bound hardly more deeply than in the perfect crystal, if at all, and may lie on the host. So that charge isn't counted. Whether a charge more negative than 0 is stable isn't known, since that turns on an energy that this method can't give. The hybrid ran only on its structures, so a level beside a charge of −1 isn't settled here either.", "As the Fermi level rises through the gap, the defect's charge seems to go from +1 to −1. (+1/−1) isn't settled: at a charge of 0, the search for a trapped electron found only one that has at most a quarter of its orbital on any one atom, and whose depth this method can't give. Such a carrier can still be a small polaron that one atom shares with its neighbours. By r²SCAN or r²SCAN+rVV10, with the self-interaction taken out, most that we examined had over two thirds of their orbital on seven atoms. Whatever that state's energy, the charges +1 and −1 cross 3.15 eV above the valence-band top and 0.37 eV below the conduction-band bottom, so the donor level is at least that deep. The charge of −1 may not be stable at all, since the state at a charge of 0 may lie lower.", "Counting from the valence-band top, the study from r²SCAN's energies, in the same gap, has (+1/−1) unsettled at 3.10 eV. Not all of that study's levels are settled.", "At a charge of +1, it has 6 N at 2.47 to 2.83 Å, where Sr had 6 N at 2.59 to 2.86 Å. At a charge of −1, it has 6 N at 2.53 to 3.00 Å, where Sr had 6 N at 2.59 to 2.86 Å.", "HSE06 often makes so wide a gap too narrow, by a few tenths of an eV or, in the widest, by over 2 eV, so levels may lie further from one edge or both than is given, and one just inside the true gap may be missed.", "The remaining notes are on the crystal's structure and ground state.", "An estimate puts this formula's other structure higher. It rests on a stored DFT result in our DFT code's r²SCAN+rVV10, shifted by a fit to the scale of our DFT code's r²SCAN. Only the shift depends on a structure that a learned potential relaxed."]}, "run_times": {"this_property": ["Our DFT code, r²SCAN single point (24 atoms, 24 k-points): 18 s on 4 vCPUs (AMD EPYC).", "Our DFT code, HSE06 single point with band energies (24 atoms, 24 k-points, bands at 6 k-points): 3.8 min on 16 vCPUs (AMD EPYC).", "Our DFT code, r²SCAN single point with band energies (24 atoms, 50 k-points, bands at 4 k-points): 10 s on 16 vCPUs (AMD EPYC).", "Our DFT code, r²SCAN DFPT Γ-point phonons, permittivity and Born charges with their ground state (24 atoms, 40 k-points, further k-points of its own for the field's response): 67 s on 16 vCPUs (AMD EPYC).", "pydefect, finite-size charge corrections, 21 runs: 2 to 5 s each on 4 vCPUs, summing to 53 s.", "Its runs, timed or not, include those on the perfect crystal, and the semilocal search for the defect's structures."]}}